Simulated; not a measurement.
{"formula": "KCa7Si3O12F3", "space_group": "P31c", "property": "band gap", "method": {"name": "HSE06, without phonons or spin–orbit coupling, but for the values that name the coupling", "program": "dft"}, "structure": {"cell": {"a": 10.794, "c": 6.606}, "sites": [["K", "2b", "1/3", "2/3", -0.0007], ["Ca", "2a", 0, 0, 0.036], ["Ca", "6c", 0.0616, 0.5179, 0.6381], ["Ca", "6c", 0.1754, 0.8046, 0.316], ["Si", "6c", 0.1529, 0.8158, 0.8391], ["O", "6c", 0.0321, 0.8587, 0.7796], ["O", "6c", 0.0557, 0.3419, 0.9635], ["O", "6c", 0.0738, 0.6704, 0.9761], ["O", "6c", 0.2173, 0.7699, 0.6475], ["F", "6c", 0.1524, 0.5638, 0.3077]], "relaxed_in": "r²SCAN", "starting_structure": "a measured one from the Crystallography Open Database"}, "values": {"band_gap_eV": 6.58, "gap_type": "indirect", "valence_top_at": "K", "conduction_bottom_at": "Γ", "least_direct_gap_eV": 6.62, "least_direct_gap_at": "Γ", "band_gap_with_spin_orbit_eV": 6.58}, "ground_state": {"method": "r²SCAN", "program": "dft", "energy_above_hull_meV_per_atom": 0, "band_gap_eV": 5.52, "magnetic_order": "none"}, "notes_on_the_results": {"notes": ["Spin–orbit coupling doesn't change the gap in r²SCAN on this structure, and so is taken not to change HSE06's."], "on_the_method": {"known_error": "In our tests on 19 crystals other than halides to which it gave over 6 eV, HSE06 missed the measured gap, mostly an edge of absorption, by 0.65 eV on average, and was usually too narrow."}}, "run_times": {"this_property": ["HSE06 single point with band energies (52 atoms, 12 k-points, bands at 3 k-points): 1.8 min on 16 vCPUs (AMD EPYC).", "r²SCAN+SOC single point with band energies (52 atoms, 24 k-points, with a search for the band edges over many further k-points): 3.9 min on 16 vCPUs (AMD EPYC).", "Together these used 90 vCPU-minutes.", "Of these, the runs added for a study of the band edges with spin–orbit coupling (methods run: r²SCAN+SOC) used 62 vCPU-minutes.", "A calculation may also rest on runs that weren't added for it."]}}